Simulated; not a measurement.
{"formula": "MgAs2S4", "space_group": "C2/m", "property": "spin–orbit splittings at the band edges", "method": {"name": "r²SCAN with spin–orbit coupling", "program": "dft", "known_error": "In our tests on 11 semiconductors with no atom heavier than tellurium, r²SCAN's split-off energies were typically 5% under the measured ones (in Carrier and Wei, arXiv:cond-mat/0403409), while its gaps are usually too narrow, and its spin splittings have had only one test against measurement (Sakano et al., arXiv:1205.3005)."}, "notes": ["The bands, and so the gap, were made self-consistent with spin–orbit coupling, with no atom moved.", "The crystal has an inversion, which with time reversal keeps every level twofold, so no band's spins are split.", "Coordinates of k are in the reciprocal axes of the conventional cell."], "caution": "The crystal's structure or ground state is in some doubt; see the notes after the results.", "structure": {"cell": {"a": 15.649, "b": 3.544, "c": 5.628, "beta": 103.86}, "sites": [["Mg", "2a", 0, 0, 0], ["As", "4i", 0.3111, 0, 0.8886], ["S", "4i", 0.1486, 0, 0.341], ["S", "4i", 0.4248, 0, 0.2056]], "relaxed_in": "r²SCAN+rVV10", "starting_structure": "a calculated one from the Alexandria database"}, "values": {"r²SCAN_gap_without_the_coupling_eV": 0.67, "r²SCAN_gap_with_the_coupling_eV": 0.67, "valence_top_at": "near k = (0, 0.06, 0)", "conduction_bottom_at": "Γ", "valence_spin_splitting_meV": 0, "valence_spin_splitting_coefficient_α_eV_Å": 0, "conduction_spin_splitting_meV": 0, "conduction_spin_splitting_coefficient_α_eV_Å": 0}, "ground_state": {"method": "r²SCAN+rVV10", "program": "dft", "energy_above_hull_meV_per_atom": 53, "magnetic_order": "none"}, "notes_on_the_results": {"notes": ["Without the coupling, neither edge is a threefold level that lies clear of the other bands, so no split-off energy is given.", "The remaining notes are on the crystal's structure and ground state.", "At its size, the gap in r²SCAN+rVV10 is typically 20 to 40% too narrow, by our tests, and can be under half the real one."]}, "run_times": {"this_property": ["r²SCAN single point, 2 runs (7 atoms): 7 s (64 k-points) and 14 s (288 k-points) on 4 vCPUs (AMD EPYC).", "r²SCAN single point with band energies (7 atoms, 150 k-points, bands at 241 k-points): 8 s on 16 vCPUs (AMD EPYC).", "r²SCAN single point with band energies, 3 runs (7 atoms, 150 k-points, bands at 15 k-points): 7 to 11 s each on 4 vCPUs (AMD EPYC), summing to 26 s.", "r²SCAN+SOC single point with band energies (7 atoms, 135 k-points, with a search for the band edges over many further k-points): 11 s on 16 vCPUs (AMD EPYC).", "Together these used 8.2 vCPU-minutes."]}}